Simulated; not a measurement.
{"formula": "Sb(SO4)(OH)·H2O", "space_group": "P2_1/c", "property": "orbital make-up of the electronic states", "method": {"name": "r²SCAN+rVV10, with Löwdin's projections of the states", "program": "our DFT code", "known_error": "In our tests on 61 crystals, our DFT code and VASP agreed within 0.05 eV on a centre and 1 point on a share nine times in ten, but another choice of orbitals often changes a share by 10 to 60% of itself, and typically moves a centre by 0.1 eV, or by 0.3 for an early metal's d and 0.7 for a metal's p."}, "notes": ["Our DFT code projects the states on free atoms' orbitals, made orthogonal by Löwdin's method, and our own script averages over energy, so counts and shares are approximate.", "A shell's centre is the mean energy of the middle 80% of its filled states, over all its element's atoms, and its marks are the means around their 10% and 90% points. Its count includes its share of the bonds, so a formally empty shell has one too.", "What a shell has below the lowest energy that is counted, as in the 2s bands of N, O and F, is left out, so its count can be short.", "Energies are from the valence-band top, and states are counted down to −12 eV, or −17 for Sb 5s. A shell may have gaps between its marks, so its centre is a mean and needn't be a level. Weight in a distant band can pull a mark far out, and the centre too.", "The shares of the highest filled and the lowest empty state are means over any states that are degenerate with them. Those within 0.3 eV can differ, since a flatter band nearby can outweigh that state.", "The rest of the states lies in shells that aren't named, such as most elements' outer s, or in no orbital, as between the atoms.", "These states are calculated without spin–orbit coupling, which would split Sb 5p.", "The remaining notes are on the crystal's structure and ground state.", "In a crystal of molecules, the gap in r²SCAN+rVV10 was typically 35 to 45% narrower than by G₀W₀ in our tests."], "structure": {"cell": {"a": 6.023, "b": 13.076, "c": 6.737, "beta": 118.91}, "sites": [["Sb", "4e", 0.0571, 0.1146, 0.4001], ["H", "4e", 0.2188, 0.5763, 0.8681], ["H", "4e", 0.2493, 0.1364, 0.0685], ["H", "4e", 0.3066, 0.025, 0.172], ["S", "4e", 0.406, 0.6605, 0.5766], ["O", "4e", 0.1115, 0.5405, 0.9188], ["O", "4e", 0.1985, 0.085, 0.1453], ["O", "4e", 0.2219, 0.7427, 0.5207], ["O", "4e", 0.2991, 0.5853, 0.376], ["O", "4e", 0.3465, 0.1949, 0.8885], ["O", "4e", 0.4405, 0.5997, 0.7763]], "relaxed_in": "r²SCAN+rVV10", "starting_structure": "a calculated one from the Materials Project"}, "values": {"filled_shells": {"Sb 5s": {"electrons_per_atom": 1.7, "centre_eV": -5.52, "lower_mark_eV": -10.1, "upper_mark_eV": -0.2}, "Sb 5p": {"electrons_per_atom": 1.4, "centre_eV": -4.25, "lower_mark_eV": -7.6, "upper_mark_eV": -0.5}, "H 1s": {"electrons_per_atom": 0.3, "centre_eV": -7.28, "lower_mark_eV": -9.1, "upper_mark_eV": -4.6}, "S 3p": {"electrons_per_atom": 1.2, "centre_eV": -6.28, "lower_mark_eV": -7.7, "upper_mark_eV": -3.9}, "O 2p": {"electrons_per_atom": 4.9, "centre_eV": -3.47, "lower_mark_eV": -7.7, "upper_mark_eV": -0.8}}, "shares_within_0.3_eV_of_the_valence_band_top_percent": {"O 2p": 59, "Sb 5s": 23, "Sb 5p": 14, "the rest": 3}, "shares_within_0.3_eV_of_the_conduction_band_bottom_percent": {"Sb 5p": 70, "O 2p": 11, "H 1s": 2, "S 3p": 2, "the rest": 15}, "shares_of_the_highest_filled_state_percent": {"O 2p": 54, "Sb 5s": 26, "Sb 5p": 16, "the rest": 3}, "shares_of_the_lowest_empty_state_percent": {"Sb 5p": 68, "O 2p": 11, "H 1s": 2, "S 3p": 1, "the rest": 18}}, "ground_state": {"method": "r²SCAN+rVV10", "program": "our DFT code", "energy_above_hull_meV_per_atom": 0, "magnetic_order": "none"}, "run_times": {"this_property": ["Our DFT code, r²SCAN+rVV10 single point with density of states (44 atoms, 75 k-points, 500-point k-mesh for the density of states): 3.2 min on 16 vCPUs (Intel Xeon)."]}}